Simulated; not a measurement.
{"fragment": "I", "formula": "I", "covered_by": "Si*, 18 in the cell, or 15.6 a nm²", "face": "NiSi₂(111)", "about": "Part of a network of reactions for the thermal atomic layer deposition of NiSi2 on itself. The slab was cut from the crystal at rev-vdW-DF2's lattice (a = 5.437 Å), and is 10.9 Å thick, with its lowest 50% of atoms held and Si outermost. In rev-vdW-DF2 it had the lowest surface energy of 18 endings of 9 low-index faces that aren't polar, each in its smallest cell, at chemical potentials midway between those of the film's equilibria with its two neighbouring solids. In rev-vdW-DF2's tests of this slab with Cl, CO and an adatom, a finer k-mesh than the energies' moved an energy of adsorption by up to 0.02 eV (2.5%), a wider cell (where the site was the same) by 0.009 eV (1.1%), and more held layers by 0.01 eV (1.2%), where the percentages are of those energies' mean size.", "method": "Plane-wave PAW DFT in our DFT code. rev-vdW-DF2 made the structures and vibrations, from starts that learned potentials proposed, and r²SCAN+rVV10, optB88-vdW and RPBE are single points on those structures. optB88-vdW is close kin to rev-vdW-DF2, so their agreement shows little. RPBE has no dispersion, so it binds large fragments too weakly, to the slab and to each other. A star marks what is adsorbed. Energies are electronic, with no zero-point energy unless they say so. PET-MAD ran with D3 dispersion. The slab is Ni36Si72, with its lowest 54 atoms held, in a cell of 1.15 nm² by 30 Å, with a dipole correction. Its k-mesh is 2×2 shifted for structures and 3×3 shifted for energies, which are extrapolated from a Gaussian smearing of 0.2 eV. Each energy had a search for lower electronic states. rev-vdW-DF2's also tested for a magnet, and the other methods have spin only where it found one. In a bond or a structure the slab's atoms are marked (s) and the layer's (l), and z is from the slab's highest atom under the layer alone. Atoms count as bonded within 1.22 times the sum of their covalent radii plus 0.1 Å, and hollows of different stacking aren't told apart. Wavenumbers are with the slab held still, so by the reduced mass the stretch of a bond to one of its atoms is too low, by up to about half where that atom is much the lighter. The layer is held still too, so the stretch of a heavy atom's bond to one of its light atoms can be several times too low. The layer serves as the surface. Its atoms stay near their places in the lowest arrangement found in which all touch the slab, and none of the slab's moves by over about 1.8 Å. Each energy is taken against that layer alone. Whatever the equation names is added to the whole layer. Whether such a layer would form, or last at a process's temperature, isn't tested here.", "the_layer_alone_in_rev-vdW-DF2": {"copies_by_their_bonds": {"Si to 1 Ni and 3 Si": 9, "Si to 1 Si": 9}, "contacts_of_bonding_length_between_copies": {"Si–Si": 27}}, "known_errors": ["Against 9 binding energies of H, O and small molecules on Ru, Rh and Ir, derived from measurements, the mean absolute error was 0.33 eV (29% of the mean size) in rev-vdW-DF2, 0.49 (43%) in r²SCAN+rVV10, 0.33 (29%) in optB88-vdW and 0.29 (25%) in RPBE. In rev-vdW-DF2, all of them were too strong. RPBE's error is mostly that of NH₃ and two alkanes, which it binds too weakly or not at all. In rev-vdW-DF2, 7 differences between them of over 0.2 eV (0.61 on average) were 25% off, and 100% had the right sign. So rev-vdW-DF2 missed our pass mark (0.2 eV and 25%, with differences under 50% off and 85% right in sign). Trends between faces are barely tested. No measured case had a halogen, a precursor or a large ligand, or was on Mo or a compound.", "That check is of clean faces. Among spectators only two values were checked, water's binding among O on Ru and CO's barrier to burning among O on Rh (with 0.44 of a layer, against the measured 0.5), and the mean absolute error was 0.18 eV (20% of the mean size) in rev-vdW-DF2, 0.33 (37%) in r²SCAN+rVV10, 0.18 (21%) in optB88-vdW and 0.27 (30%) in RPBE. These are too few for a pass.", "A lower arrangement may exist. A fragment that is no step's reactant has seldom had such a start.", "Of 161 random states and tops on covered faces, a search twice as long from another seed found one lower by over 0.1 eV for 29 (18%), by 1.12 eV at most, and only a higher one for 25. It found one for 1 of the 2 that had none.", "In 14 random cases with no spin in the narrower cells, VASP's r²SCAN+rVV10 gave the saddles' heights over their two ends within 0.008 eV of this program's on average (1.0% of their mean size), and 0.04 eV at worst."], "search": "The learned potential PET-MAD relaxed 32 starts. Another learned potential relaxed the lowest again, with more starts. DFT relaxed 1 of the proposed structures.", "reaction": "I(g) → I*", "its_energy_eV": {"covered": {"rev-vdW-DF2": -2.43, "r²SCAN+rVV10": -2.48, "optB88-vdW": -2.44, "RPBE": -1.95, "range": "0.53 eV, 23% of their mean size (0.05 eV without RPBE)", "signs": "agree"}, "clean": {"rev-vdW-DF2": -2.51, "r²SCAN+rVV10": -2.59, "optB88-vdW": -2.53, "RPBE": -2.07}}, "rise_from_the_clean_face_eV": {"rev-vdW-DF2": 0.08, "r²SCAN+rVV10": 0.1, "optB88-vdW": 0.09, "RPBE": 0.12, "range": "0.04 eV, of values near zero (0.02 eV without RPBE)", "signs": "agree"}, "in_rev-vdW-DF2": {"bonded": "I to 1 Si", "bonded_on_the_clean_face": "I to 1 Si", "bonds_to_the_slab_Å": {"I1–Si(l)": [2.53]}, "bader_charge_e": -0.43, "work_function_eV": {"the_layer_alone": 4.77, "with_it": 4.87}, "structure_Å": "I1 0.00 0.00 5.02; Si(l) -0.02 0.01 2.49"}, "run_times": ["a search for a fragment's layers with the learned potential PET-MAD (129 atoms): 3,088 s on 16 vCPUs (AMD EPYC).", "anneals by molecular dynamics, and relaxations with a learned potential, and not DFT (126 atoms): 99 s on one shared H100.", "relaxations with a learned potential, and not DFT, 2 runs (126 to 127 atoms): 1 to 6 s each on one shared H100.", "rev-vdW-DF2 relaxation of a slab in our DFT code, 2 runs (126 to 127 atoms): 89 to 263 s each on 16 vCPUs (AMD EPYC, Intel Xeon).", "rev-vdW-DF2 single point on a slab in our DFT code, with a search for lower electronic states, 4 runs (126 to 127 atoms): 62 to 525 s each on 16 vCPUs (AMD EPYC, Intel Xeon).", "a search for a fragment's poses with the learned potential PET-MAD (127 atoms): 120 s on 16 vCPUs (Intel Xeon).", "r²SCAN+rVV10 single point on a slab in our DFT code, with a search for lower electronic states, 2 runs (126 to 127 atoms): 443 to 747 s each on 16 vCPUs (Intel Xeon).", "optB88-vdW single point on a slab in our DFT code, with a search for lower electronic states, 2 runs (126 to 127 atoms): 120 to 143 s each on 16 vCPUs (Intel Xeon).", "RPBE single point on a slab in our DFT code, with a search for lower electronic states, 2 runs (126 to 127 atoms): 53 s each on 16 vCPUs (AMD EPYC).", "rev-vdW-DF2 force constants of an adsorbate by finite differences in our DFT code (127 atoms): 198 s on 16 vCPUs (Intel Xeon)."]}